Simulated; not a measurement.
{"material": "amorphous Sn₅₈Ga₃₀W₁₂ oxide", "nominal_atomic_percent": {"Ga": 10.1, "O": 66.33, "Sn": 19.53, "W": 4.04}, "how_its_cells_were_made": "The learned potential PET-MAD-S 1.6 cooled 6 melts of about 99 atoms (starting temperature 3300 to 3700 K) at 74 to 82 K/ps, with its pressure corrected to DFT's, to 45% of their starting temperature, and then to 300 K in a few ps. VASP, in r²SCAN+rVV10 without spin, then relaxed each glass's atoms and volume at 0 K. Springs kept the hot anions from pairing. So fast a quench leaves more disorder than a real glass has, and the composition may really crystallise or unmix.", "cell": "Number 6 of 6. One cell's values scatter about the glass's.", "atoms_in_the_cell": {"Ga": 10, "O": 65, "Sn": 19, "W": 4}, "structure": {"method": "A learned potential's quench, last relaxed in r²SCAN+rVV10 by our DFT code.", "cubic_cell_side_angstrom": 10.717, "positions_angstrom": {"Ga": [[3.34, 0.09, 9.76], [1.74, 4.38, 4.38], [1.91, 2.63, 1.88], [2.17, 10.01, 2.03], [1.6, 7.91, 3.77], [7.66, 3.23, 6.56], [5.16, 1.81, 8.34], [2.67, 3.2, 8.27], [0.69, 9.19, 9.76], [6.99, 4.33, 2.61]], "O": [[6.53, 8.27, 0.11], [0.88, 5.01, 1.04], [6.21, 7.93, 6.24], [3.63, 0.07, 0.86], [3.09, 3.21, 4.82], [1.2, 2.23, 0.23], [6.61, 4.8, 6.42], [1.0, 3.41, 7.72], [5.6, 5.47, 9.42], [4.86, 1.26, 3.51], [8.89, 4.06, 2.31], [8.45, 8.84, 3.12], [9.62, 2.87, 10.42], [4.98, 10.63, 8.65], [3.29, 1.81, 9.22], [2.8, 9.53, 3.82], [0.29, 4.65, 5.43], [0.74, 3.36, 3.14], [5.42, 2.62, 10.15], [3.67, 3.09, 1.41], [9.17, 3.8, 7.42], [2.34, 7.96, 1.97], [1.33, 6.1, 7.25], [8.6, 3.63, 4.81], [0.6, 8.68, 5.3], [7.75, 1.34, 3.52], [4.21, 5.73, 6.63], [8.9, 9.37, 0.52], [2.32, 7.56, 9.62], [1.04, 10.33, 0.55], [2.01, 0.64, 6.18], [8.59, 8.72, 5.62], [10.38, 5.43, 9.25], [6.29, 9.83, 4.08], [7.68, 6.13, 3.88], [10.47, 0.21, 9.32], [6.18, 2.52, 5.51], [3.01, 4.77, 9.25], [9.44, 6.3, 6.55], [6.16, 0.12, 0.53], [5.99, 5.41, 1.36], [7.74, 9.49, 8.62], [4.77, 0.18, 5.89], [6.98, 2.35, 8.17], [10.2, 0.93, 4.74], [9.94, 1.1, 1.89], [0.13, 7.76, 0.18], [2.58, 6.04, 3.91], [5.36, 4.56, 3.71], [7.92, 4.59, 10.25], [5.28, 7.66, 3.33], [10.68, 8.68, 8.01], [3.54, 5.79, 1.04], [4.83, 7.72, 8.42], [4.25, 3.03, 7.29], [7.7, 6.83, 8.57], [6.65, 2.75, 1.57], [0.31, 9.27, 2.81], [8.7, 6.48, 1.01], [8.33, 0.89, 10.39], [7.59, 0.43, 6.11], [10.57, 6.75, 3.36], [2.12, 9.93, 8.75], [3.06, 8.4, 6.68], [2.14, 1.07, 2.84]], "Sn": [[1.8, 6.66, 0.54], [9.43, 5.56, 4.61], [4.86, 9.29, 7.09], [4.34, 6.1, 2.83], [3.16, 0.69, 4.56], [7.02, 6.37, 10.56], [9.57, 2.37, 3.48], [8.86, 8.08, 7.47], [1.46, 9.6, 6.86], [6.97, 7.99, 4.29], [9.75, 7.99, 1.85], [3.03, 6.68, 8.01], [7.49, 2.66, 10.17], [4.8, 3.99, 5.6], [5.02, 1.49, 1.51], [6.02, 6.29, 7.54], [4.43, 4.36, 10.65], [9.74, 4.75, 0.47], [9.82, 9.78, 4.37]], "W": [[10.44, 1.16, 0.12], [7.41, 9.83, 10.39], [6.57, 0.75, 4.75], [10.64, 4.88, 7.56]]}}, "density": {"method": "The volume that VASP's r²SCAN+rVV10 gave after the learned potential's quench.", "known_error": "It was 4% from the measured density (root mean square) in 45 oxide glasses and dense films.", "g_per_cm3": 6.38}, "thermal_conductivity": {"method": "Calculated by the harmonic theory of Allen and Feldman, in r²SCAN+rVV10 without spin, by our plane-wave PAW DFT code. That relaxed the cell's atoms again at its volume, to 0.003 eV/Å, and found its force constants by perturbation theory, at 500 eV and Γ. They were interpolated to 4×4×4 wavevectors, with the long-ranged forces of the Born charges. A mode's diffusivity sums its couplings to the others by the heat flux, and we gave that sum's delta function a Gaussian's standard deviation of 1.1 meV, which is four spacings of the lower half of the modes. The modes have Bose–Einstein statistics, and the structure is frozen at every temperature. Anharmonicity, the long free paths of sound waves, any electrons' heat and a film's interfaces are left out.", "known_error": "It usually reads low, and it failed its check on films. For about 55 bulk oxide glasses at room temperature, it gave a median 0.8 of the measured value, and 0.65 to 1.1 for eight in ten. About a quarter of those were measured as diffusivities, which we multiplied by our own heat capacities. For 19 oxide and nitride films the median was 0.8 too, but that range was 0.5 to 1.6, and it predicted the changes between one laboratory's films no better than assuming none. In–Zn and In–Ga–Zn oxides read 0.45 to 0.75, and no oxide of Hf or Zr could be checked. Other temperatures are nearly unchecked, and the cold values can be much lower still, as Si₃N₄'s was at 100 K.", "at_300_k_w_per_m_k": 0.776, "along_x_y_and_z_at_300_k_w_per_m_k": [0.8, 0.782, 0.747], "by_temperature_w_per_m_k": {"100 K": 0.414, "150 K": 0.558, "200 K": 0.657, "250 K": 0.726, "300 K": 0.776, "400 K": 0.839, "500 K": 0.874, "600 K": 0.895}}, "dielectric_response": {"method": "Perturbation theory in r²SCAN+rVV10 by our DFT code, on a shifted 2×2×2 mesh, with the ions' part from the harmonic modes at Γ. One soft mode can dominate that part in a cell.", "known_error": "These weren't themselves checked against measurements. In 356 oxide cells both constants were a median 2% above those of a method in VASP, whose static constant erred by about 25% against measured oxides. That one was 1.6 to 1.8 times too high for five of nine films with much La or Zr, and only 0.4 to 0.6 of the four highest measured constants, those of Nb₂O₅, SrTa₂O₆, LaLuO₃ and a bismuth borate.", "electronic_dielectric_constant": 4.17, "static_dielectric_constant": 14.4, "mean_born_charges_e": {"Ga": 3.21, "O": -2.08, "Sn": 4.19, "W": 5.91}}, "run_times": ["r²SCAN+rVV10 relaxation, perturbation theory with a field and Allen–Feldman sums in our DFT code (98 atoms): 551 s on 16 vCPUs (AMD EPYC)."]}